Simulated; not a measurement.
{"formula": "Cu2AuSn", "space_group": "Ama2", "property": "Mössbauer parameters", "of": {"nucleus": "197Au"}, "method": {"name": "r²SCAN", "program": "dft", "known_error": "Those of linear gold(I) were 11 to 38% too small, and those of square-planar gold(III) up to 1.9 mm/s off, most of all where the measured one is near zero."}, "notes": ["Spin–orbit coupling is left out, which can move the gradients at and beside Au and Sn. In our tests it moved some heavy elements' by next to nothing, and Bi's in Bi₂Se₃ by over half."], "values": {"sites": {"Au": {"isomer_shift_mm_per_s": null, "quadrupole_splitting_mm_per_s": 0.79, "Vzz_1e21_V_per_m2": 7.34, "asymmetry": 0.33, "Vzz_axis": "along b"}}}, "structure": {"cell": {"a": 4.36, "b": 10.33, "c": 5.69}, "sites": [["Cu", "4b", 0.25, 0.0707, 0], ["Cu", "4b", 0.25, 0.3548, 0.2824], ["Au", "4b", 0.25, 0.0926, 0.5235], ["Sn", "4b", 0.25, 0.3327, 0.7503]], "relaxed_in": "r²SCAN", "starting_structure": "a calculated one from the Alexandria database"}, "ground_state": {"method": "r²SCAN", "program": "dft", "energy_above_hull_meV_per_atom": 100, "magnetic_order": "none"}, "notes_on_the_results": {"notes": ["The parameters are for atoms at rest. Velocities are for the γ ray of 77.3 keV. The splitting has the sign of eQVzz, for the ground level's tabulated quadrupole moment Q of +547 mb (Stone, IAEA, INDC(NDS)-0833, 2021).", "At Au the isomer shift comes out as +1.72 mm/s.", "By Löwdin's projections in the DFT code, Au's d orbitals hold 9.68 electrons, and dxy + dx²−y² − (dxz + dyz)/2 − dz² is −0.01, with z along the axis of Vzz. These counts move charge from anions to cations, so they compare only between sites with like neighbours, and to about 0.03 electron. A positive imbalance makes Vzz more positive, but uneven p orbitals, which aren't counted, often outweigh it.", "The isomer shift is against a source in Pt, from the density at the nucleus by a straight line that is fitted to the measured shifts of 12 sites. It misses those by nearly a fifth of their range, so the shift isn't given as a value."]}, "run_times": {"this_property": ["r²SCAN single point with electric field gradients (8 atoms, 3,120 k-points): 2.0 min on 4 vCPUs (Intel Xeon).", "r²SCAN single point with electric field gradients on a coarser k-mesh as a check (8 atoms, 1,536 k-points): 73 s on 4 vCPUs (Intel Xeon).", "r²SCAN single point (8 atoms, 720 k-points): 93 s on 4 vCPUs (Intel Xeon).", "Together these used 19 vCPU-minutes."]}}